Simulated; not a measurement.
{"fragment": "CH3C(CH3)O", "formula": "C3H6O", "face": "W(110)", "about": "Part of a network of reactions for the thermal atomic layer deposition of W on itself. The slab was cut from the crystal at rev-vdW-DF2's lattice (a = 3.172 Å), and is 6.7 Å thick, with its lowest 50% of atoms held. In rev-vdW-DF2's tests of this slab with Cl, CO and an adatom, a finer k-mesh than the energies' moved an energy of adsorption by up to 0.04 eV (2.1%), a wider cell (where the site was the same) by 0.010 eV (0.5%), and more held layers by 0.02 eV (0.8%), where the percentages are of those energies' mean size.", "method": "Plane-wave PAW DFT. rev-vdW-DF2 made the structures and vibrations, from starts that learned potentials proposed, and r²SCAN+rVV10, optB88-vdW and RPBE are single points on those structures. optB88-vdW is close kin to rev-vdW-DF2, so their agreement shows little, and RPBE has no dispersion, so it binds large fragments too weakly. A star marks what is adsorbed. Each fragment is alone in its cell on a clean face, where a film that grows is crowded and rough. Energies are electronic, with no zero-point energy unless they say so. The slab is W64, with its lowest 32 atoms held, in a cell of 1.14 nm² by 25 Å, with a dipole correction. Its k-mesh is 3×3 for structures and 3×3 for energies, which are extrapolated from a Gaussian smearing of 0.2 eV. Each energy had a search for lower electronic states. rev-vdW-DF2's also tested for a magnet, and the other methods have spin only where it found one. Free molecules and solids were relaxed in rev-vdW-DF2 too, in cells and meshes of their own, and each method has one cutoff for them and the slab. Atoms count as bonded within 1.22 times the sum of their covalent radii plus 0.1 Å, and hollows of different stacking aren't told apart. Wavenumbers are with the slab held still, so by the reduced mass the stretch of a bond to one of its atoms is too low, by up to about half where that atom is much the lighter.", "search": "The learned potential PET-MAD relaxed 112 starts, which were made by docking it at random sites. It then tried 64 changes to the lowest. Another learned potential relaxed 144 more starts. DFT relaxed 5 of the proposed structures.", "known_errors": ["Against 9 binding energies of H, O and small molecules on Ru, Rh and Ir, derived from measurements, the mean absolute error was 0.33 eV (29% of the mean size) in rev-vdW-DF2, 0.49 (43%) in r²SCAN+rVV10, 0.33 (29%) in optB88-vdW and 0.29 (25%) in RPBE. In rev-vdW-DF2, all of them were too strong. RPBE's error is mostly that of NH₃ and two alkanes, which it binds too weakly or not at all. In rev-vdW-DF2, 7 differences between them of over 0.2 eV (0.61 on average) were 25% off, and 100% had the right sign. So rev-vdW-DF2 missed our pass mark (0.2 eV and 25%, with differences under 50% off and 85% right in sign). Trends between faces are barely tested. No measured case had a halogen, a precursor or a large ligand, or was on Mo or a compound.", "A random 75 early fragments were searched again, about three times as hard and from another seed. In rev-vdW-DF2 that found a state over 0.1 eV lower (3% of a mean formation energy) in 6 of them, by at most 0.8 eV. The larger ones among them had had about 50 to 65 starts on PET-MAD, where later ones have 112."], "adsorption_energy_eV": {"reaction": "CH3C(CH3)O(g) → CH3C(CH3)O*", "rev-vdW-DF2": -1.96, "r²SCAN+rVV10": -2.25, "optB88-vdW": -1.97, "RPBE": -0.73, "range": "1.52 eV, 88% of their mean size (0.29 eV without RPBE)", "signs": "agree"}, "formation_energy_eV": {"reaction": "3 CH4(g) + H2O(g) → CH3C(CH3)O* + 4 H2(g)", "rev-vdW-DF2": 0.91, "r²SCAN+rVV10": 0.98, "optB88-vdW": 0.85, "RPBE": 2.45, "range": "1.60 eV, 123% of their mean size (0.13 eV without RPBE)", "signs": "agree"}, "desorption": {"about": "Whole, by detailed balance with an ideal gas, assuming that every collision sticks with no barrier, on 15 sites a nm². It may react sooner. The adsorbate's atoms vibrate harmonically on a rigid slab, with imaginary modes and those under 50 cm⁻¹ raised to that, which understates the entropy of what is loosely bound.", "°C": [200, 300, 400], "rev-vdW-DF2_zero_point_change_on_adsorbing_eV": 0.0, "free_energy_of_adsorption_at_10_Pa_eV": {"rev-vdW-DF2": [-0.59, -0.3, -0.02], "r²SCAN+rVV10": [-0.88, -0.59, -0.31], "optB88-vdW": [-0.59, -0.31, -0.02], "RPBE": [0.64, 0.93, 1.21]}, "log10_rate_constant_per_s": {"rev-vdW-DF2": [-2.2, 1.3, 3.8], "r²SCAN+rVV10": [-5.3, -1.2, 1.6], "optB88-vdW": [-2.3, 1.3, 3.8], "RPBE": [10.9, 12.1, 13.0], "range": [16.2, 13.3, 11.4], "range_without_RPBE": [3.1, 2.5, 2.2]}}, "in_rev-vdW-DF2": {"bonded": "C to 1 W; O to 3 W", "bonds_to_the_slab_Å": {"C5–W(s)": [2.19], "O10–W(s)": [2.12, 2.13, 2.39]}, "own_bonds_Å": {"C1–C5": 1.51, "C5–C6": 1.51, "C5–O10": 1.51}, "bader_charge_e": -0.95, "bader_charges_e": {"C1": 0.02, "C5": 0.07, "C6": 0.02, "O10": -1.07}, "work_function_eV": {"clean": 5.02, "with_it": 4.45}, "d_band_centre_of_the_bonded_atoms_when_clean_eV": 0.0, "largest_move_of_a_slab_atom_Å": 0.12, "wavenumbers_cm-1": "78 117 157 191 203 254 259 286 443 479 504 628 879 901 959 1036 1118 1149 1319 1344 1366 1412 1419 1436 2687 2893 2902 2968 3009 3024", "poses_and_their_eV_above_it_on_the_structures_mesh": [["C to 1 W; O to 3 W", 0.0], ["C to 1 W (×2); H to 1 W (×2); C to 2 W; O to 2 W", 0.25], ["C to 1 W; O to 3 W", 0.27], ["H to 1 W; C to 2 W; O to 1 W", 0.41]], "structure_Å": "C1 0.00 0.00 3.18; H2 0.25 0.67 4.02; H3 -0.18 -1.01 3.58; H4 -0.93 0.35 2.71; C5 1.14 -0.06 2.18; C6 2.46 -0.33 2.87; H7 3.35 -0.29 2.20; H8 2.67 0.43 3.65; H9 2.44 -1.33 3.33; O10 1.22 1.25 1.45; W(s) 0.80 -0.68 0.11; W(s) -0.17 2.00 0.03; W(s) 2.66 1.95 0.04"}, "run_times": ["a search for a fragment's poses with the learned potential PET-MAD (74 atoms): 333 s on 16 vCPUs (AMD EPYC).", "relaxations with a learned potential, and not DFT (74 atoms): 32 s on one shared H100.", "rev-vdW-DF2 relaxation of a slab, 6 runs (64 to 74 atoms): 78 to 346 s each on 16 vCPUs (AMD EPYC, Intel Xeon).", "rev-vdW-DF2 single point on a slab, with a search for lower electronic states, 3 runs (64 to 74 atoms): 122 to 328 s each on 16 vCPUs (AMD EPYC, Intel Xeon).", "r²SCAN+rVV10 single point on a slab, with a search for lower electronic states, 2 runs (64 to 74 atoms): 151 to 351 s each on 16 vCPUs (AMD EPYC, Intel Xeon).", "optB88-vdW single point on a slab, with a search for lower electronic states, 2 runs (64 to 74 atoms): 45 to 55 s each on 16 vCPUs (AMD EPYC).", "RPBE single point on a slab, with a search for lower electronic states, 2 runs (64 to 74 atoms): 29 to 81 s each on 16 vCPUs (AMD EPYC, Intel Xeon).", "rev-vdW-DF2 force constants of an adsorbate by finite differences in the DFT code, 2 runs (74 atoms): 1,369 to 1,574 s each on 16 vCPUs (AMD EPYC, Intel Xeon)."]}